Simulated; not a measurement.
{"formula": "Nd2S3", "space_group": "Pnma", "property": "Bader charges", "method": {"name": "r²SCAN, with Bader's analysis of the density", "program": "our DFT code", "known_error": "In our tests on ten compounds of lanthanides with 4f in the core, our DFT code's charge on the lanthanide was 0.03 to 0.08 e higher than VASP's, and no other element's differed by more."}, "notes": ["A Bader charge is not an oxidation state: in a salt it's usually smaller, and in an alloy it also counts how the atoms share the space.", "Our own script averages the atoms' charges, and gives any maximum of the density on a bond between two like atoms of a non-metal or metalloid to those atoms.", "The remaining notes are on the crystal's structure and ground state.", "Nd is calculated as trivalent, with its 4f electrons held in the core, so their moment and levels are left out. Its PAW file is pslibrary's, regenerated with an added f projector that was set by agreement with VASP."], "caution": "The crystal's structure or ground state is in some doubt; see the notes after the results.", "values": {"mean_charges_e": {"Nd": 1.96, "S": -1.3}, "mean_basin_volumes_Å3": {"Nd": 18.7, "S": 27.4}}, "structure": {"cell": {"a": 7.514, "b": 4.055, "c": 15.687}, "sites": [["Nd", "4c", 0.1444, 0.25, 0.2041], ["Nd", "4c", 0.2648, 0.25, 0.956], ["S", "4c", 0.0098, 0.25, 0.3911], ["S", "4c", 0.1466, 0.25, 0.7811], ["S", "4c", 0.374, 0.25, 0.5673]], "relaxed_in": "r²SCAN", "starting_structure": "a calculated one from the Materials Project"}, "ground_state": {"method": "r²SCAN", "program": "our DFT code", "energy_above_hull_meV_per_atom": 0, "magnetic_order_without_4f_moments": "none"}, "notes_on_the_results": {"notes": ["The remaining notes are on the crystal's structure and ground state.", "Learned potentials relaxed some other structures of this formula and put them higher, and DFT didn't calculate them, so one may still be lower.", "At its size, the gap in r²SCAN is typically 20 to 40% too narrow, by our tests, and can be under half the real one."]}, "run_times": {"this_property": ["Our DFT code, r²SCAN single point with Bader charges (20 atoms, 80 k-points): 36 s on 4 vCPUs (AMD EPYC)."]}}